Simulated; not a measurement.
{"formula": "Sr2ZnWO6", "space_group": "Fm-3m", "property": "electric field gradients and quadrupole couplings", "method": {"name": "r²SCAN", "program": "dft", "known_error": "In our tests on 74 crystals, 83 quadrupole couplings of various elements lay typically 10% from the measured ones, and within 25% four times in five, though small ones can be far off."}, "notes": ["The gradients are for atoms at rest. Vzz is the tensor's principal value of largest size. A coupling is the size of eQVzz/h, for the isotope's tabulated quadrupole moment Q (Stone, IAEA, INDC(NDS)-0833, 2021).", "Spin–orbit coupling is left out, which can move the gradients at and beside W. In our tests it moved some heavy elements' by next to nothing, and Bi's in Bi₂Se₃ by over half.", "The remaining notes are on the crystal's structure and ground state.", "A real form can lie above another if it is made at high pressure or temperature. DFT can also misrank two forms, as r²SCAN puts rutile above anatase, and hcp Co above bcc.", "In a wide-gap oxide of Ti, V, Nb, Ta, Mo or W, the gap in r²SCAN is typically 0 to 15% below the measured edge of absorption, by our tests.", "With spin–orbit coupling a gap in r²SCAN is usually too narrow, so it needn't be nearer the real one than the gap without."], "structure": {"cell": {"a": 7.944}, "sites": [["Sr", "8c", 0.25, 0.25, 0.25], ["Zn", "4a", 0, 0, 0], ["W", "4b", 0.5, 0.5, 0.5], ["O", "24e", 0.2594, 0, 0]], "relaxed_in": "r²SCAN", "starting_structure": "a calculated one from the Materials Project"}, "values": {"sites": {"Sr": {"Vzz_1e21_V_per_m2": 0.0}, "Zn": {"Vzz_1e21_V_per_m2": 0.0}, "W": {"Vzz_1e21_V_per_m2": 0.0}, "O": {"Vzz_1e21_V_per_m2": 1.97, "asymmetry": 0.0, "Vzz_axis": "along ⟨100⟩ (along its bonds to W and Zn)", "isotope": "17O", "quadrupole_coupling_size_MHz": 1.22, "highest_NQR_line_MHz": 0.365}}}, "ground_state": {"method": "r²SCAN", "program": "dft", "energy_above_hull_meV_per_atom": 12, "magnetic_order": "none"}, "notes_on_the_results": {"notes": ["Among the atoms of O, Vzz lies along 3 different directions.", "By Löwdin's projections, O's p orbital along the axis of Vzz holds 1.65 electrons, and the two across it 1.68 each on average. These counts move charge from anions to cations, so they compare only between sites with like neighbours, and to about 0.03 electron. In our tests an imbalance of under 0.2 electron followed the gradient poorly.", "The remaining notes are on the crystal's structure and ground state.", "The crystal lies 12 meV per atom above another structure of this formula, a measured one (COD 1563083) in space group P2_1/c."]}, "run_times": {"this_property": ["r²SCAN single point with electric field gradients (10 atoms, 7×7×7 k-mesh): 5 s on 4 vCPUs (AMD EPYC).", "r²SCAN single point (10 atoms, 7×7×7 k-mesh): 6 s on 4 vCPUs (AMD EPYC).", "Together these used 44 vCPU-seconds."]}}